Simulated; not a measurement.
{"formula": "CuAuSb", "space_group": "F-43m", "property": "plasma frequency and Fermi velocity", "method": {"name": "r²SCAN", "program": "The DFT code and BoltzTraP2 26.3.1", "known_error": "In our tests on 28 metals, its plasma frequencies missed the measured ones by 13% in the median and were mostly too high, most of all in the magnets Fe and FeSn, at 1.7 and 2.6 times the measured."}, "notes": ["BoltzTraP2 interpolated the bands from 120 irreducible k-points. The sums over the Fermi surface are at 300 K, without spin–orbit coupling. The plasma frequency is Drude's, unscreened. All electrons are taken to have one mean free path λ, which isn't calculated. Correlations that make electrons heavier are left out."], "values": {"plasma_frequency_eV": 7.9, "rms_fermi_velocity_1e5_m_per_s": 11.4, "resistivity_times_mean_free_path_1e-16_ohm_m2": 9.09}, "structure": {"cell": {"a": 6.154}, "sites": [["Cu", "4a", 0, 0, 0], ["Au", "4c", 0.25, 0.25, 0.25], ["Sb", "4d", 0.75, 0.75, 0.75]], "relaxed_in": "r²SCAN", "starting_structure": "a calculated one from the Alexandria database"}, "ground_state": {"method": "r²SCAN", "program": "dft", "energy_above_hull_meV_per_atom": 78, "magnetic_order": "none"}, "notes_on_the_results": {"notes": ["On their own k-mesh, these sums have 0.36 states per eV and atom at the Fermi level."]}, "run_times": {"this_property": ["r²SCAN single point with band energies, 3 runs (3 atoms, 9×9×9 k-mesh): from 6 s (bands at 56 k-points) to 15 s (bands at 320 k-points) on 4 vCPUs (Intel Xeon), summing to 30 s.", "BoltzTraP2, band interpolation and Boltzmann transport, 2 runs (3 atoms, 4 bands): 6 s (56 irreducible k-points) and 7 s (120 irreducible k-points) on 4 vCPUs (AMD EPYC).", "Together these used 2.9 vCPU-minutes."]}}